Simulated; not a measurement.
{"formula": "Au5In", "space_group": "C2/m", "property": "electric field gradients and quadrupole couplings", "method": {"name": "r²SCAN", "program": "dft", "known_error": "These runs use's own PAW data, which differ from the ground state's."}, "notes": ["The gradients are for atoms at rest. Vzz is the tensor's principal value of largest size. A coupling is the size of eQVzz/h, for the isotope's tabulated quadrupole moment Q (Stone, IAEA, INDC(NDS)-0833, 2021). A site's number counts its element's sites in the structure's order.", "Spin–orbit coupling is left out, which can move the gradients at and beside Au and In. In our tests it moved some heavy elements' by next to nothing, and Bi's in Bi₂Se₃ by over half."], "caution": "Some of these results are doubtful; see the notes after them.", "structure": {"cell": {"a": 9.423, "b": 4.134, "c": 5.91, "beta": 109.4}, "sites": [["Au", "2a", 0, 0, 0], ["Au", "4i", 0.3295, 0, 0.669], ["Au", "4i", 0.3379, 0, 0.1674], ["In", "2c", 0, 0, 0.5]], "relaxed_in": "r²SCAN", "starting_structure": "a calculated one from the Alexandria database"}, "values": {"sites": {"Au1": {"Vzz_1e21_V_per_m2": 7.81, "asymmetry": 0.37, "Vzz_axis": "towards a neighbouring In", "isotope": "197Au", "quadrupole_coupling_size_MHz": 103, "highest_NQR_line_MHz": 52.8}, "Au2": {"Vzz_1e21_V_per_m2": 4.31, "asymmetry": 0.91, "Vzz_axis": "at 65° to its shortest bond (to Au)", "isotope": "197Au", "quadrupole_coupling_size_MHz": 57.0, "highest_NQR_line_MHz": 32.2}, "Au3": {"Vzz_1e21_V_per_m2": -6.02, "asymmetry": 0.28, "Vzz_axis": "at 90° to its shortest bond (to In)", "isotope": "197Au", "quadrupole_coupling_size_MHz": 79.6, "highest_NQR_line_MHz": 40.3}, "In": {"Vzz_1e21_V_per_m2": -2.1, "asymmetry": 0.07, "isotope": "115In", "quadrupole_coupling_size_MHz": 39.2, "highest_NQR_line_MHz": 6.53}}}, "ground_state": {"method": "r²SCAN", "program": "dft", "energy_above_hull_meV_per_atom": 5, "magnetic_order": "none"}, "notes_on_the_results": {"notes": ["By Löwdin's projections in the DFT code, Au1's d orbitals hold 9.75 electrons, and dxy + dx²−y² − (dxz + dyz)/2 − dz² is +0.04, with z along the axis of Vzz; Au2's d orbitals hold 9.74 electrons, and dxy + dx²−y² − (dxz + dyz)/2 − dz² is +0.02, with z along the axis of Vzz; Au3's d orbitals hold 9.75 electrons, and dxy + dx²−y² − (dxz + dyz)/2 − dz² is −0.02, with z along the axis of Vzz. These counts move charge from anions to cations, so they compare only between sites with like neighbours, and to about 0.03 electron. A positive imbalance makes Vzz more positive, but uneven p orbitals, which aren't counted, often outweigh it.", "The gradient at Au1, Au2 and Au3 is less sure than the known error says. Those of linear gold(I) were 11 to 38% too small, and those of square-planar gold(III) up to 1.9 mm/s off, most of all where the measured one is near zero.", "At In, a coarser mesh of k-points may change the gradient by up to a quarter, or by 0.04 × 10²¹ V/m² where it is small.", "Where the asymmetry is near 1, Vzz's sign and axis say little."]}, "run_times": {"this_property": ["r²SCAN single point with electric field gradients (6 atoms, 3,840 k-points): 28 s on 16 vCPUs (Intel Xeon).", "r²SCAN single point with electric field gradients on a coarser k-mesh as a check (6 atoms, 1,755 k-points): 80 s on 4 vCPUs (Intel Xeon).", "r²SCAN single point (6 atoms, 972 k-points): 16 s on 16 vCPUs (AMD EPYC).", "Together these used 17 vCPU-minutes."]}}